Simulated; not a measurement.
{"step": "SiH3I* → SiH2I* + H*", "face": "tetragonal WSi₂(112)", "about": "Part of a network of reactions for the thermal atomic layer deposition of WSi2 on itself. The slab was cut from the crystal at rev-vdW-DF2's lattice (a = 3.226, c = 7.858 Å), and is 8.4 Å thick, with its lowest 57% of atoms held and Si outermost. In rev-vdW-DF2 it had the lowest surface energy of 19 endings of 9 low-index faces that aren't polar, each in its smallest cell, at chemical potentials midway between those of the film's equilibria with its two neighbouring solids. In rev-vdW-DF2's tests of this slab with Cl, CO and an adatom, a finer k-mesh than the energies' moved an energy of adsorption by up to 0.005 eV (0.3%), a wider cell (where the site was the same) by 0.04 eV (2.4%), and more held layers by 0.09 eV (5.5%), where the percentages are of those energies' mean size. Its outer atoms shift off their symmetric places, in patterns that lie within 0.02 eV a cell of one another. The film is taken to be this form of the crystal, though it may grow in another, or be amorphous.", "method": "Plane-wave PAW DFT in our DFT code. rev-vdW-DF2 made the structures and vibrations, from starts that learned potentials proposed, and r²SCAN+rVV10, optB88-vdW and RPBE are single points on those structures. optB88-vdW is close kin to rev-vdW-DF2, so their agreement shows little, and RPBE has no dispersion, so it binds large fragments too weakly. A star marks what is adsorbed. Each fragment is alone in its cell on a clean face, where a film that grows is crowded and rough. Energies are electronic, with no zero-point energy unless they say so. The slab is W24Si60, with its lowest 48 atoms held, in a cell of 1.24 nm² by 27.5 Å, with a dipole correction. Its k-mesh is 2×2 shifted for structures and 3×3 for energies, which are extrapolated from a Gaussian smearing of 0.2 eV. Each energy had a search for lower electronic states. rev-vdW-DF2's also tested for a magnet, and the other methods have spin only where it found one. Wavenumbers are with the slab held still, so by the reduced mass the stretch of a bond to one of its atoms is too low, by up to about half where that atom is much the lighter. Reactants and products are each at their lowest found, and apart, from runs that aren't among those timed here. For a metal complex that any cycle doses, a whole silane, H2, O2, O3 and N2O, that is only among the forms in which it lands from the gas. Free molecules and solids were relaxed in rev-vdW-DF2 too, in cells and meshes of their own, and each method has one cutoff for them and the slab. Atoms count as bonded within 1.22 times the sum of their covalent radii plus 0.1 Å, and hollows of different stacking aren't told apart.", "search": "The learned potential PET-MAD began 18 scans and 40 guesses with the bonds half made, and refined the lowest, which it also tried at 24 other places. Another learned potential climbed from 32 copies of the lowest tops. DFT tried 2 of the lowest paths, and a lower one may exist. Moves between sites and conformers are taken to be faster than the step. One calculator jumped between all these structures, which is the likely cause of any warning on its trajectory's energy.", "known_errors": ["Against 15 barriers of small molecules on Ru, Rh, Ir and NiAl, derived from measurements (three are those of functionals that match molecular beams, one of them RPBE), the mean absolute error was 0.41 eV (46% of the mean size) in rev-vdW-DF2, 0.50 (55%) in r²SCAN+rVV10, 0.35 (39%) in optB88-vdW and 0.16 (18%) in RPBE. On average rev-vdW-DF2 put the 7 from the gas 0.56 eV (77%) too low, the 5 splittings on the surface 0.29 eV (31%) too low and the 3 recombinations 0.28 eV (22%) too high. In rev-vdW-DF2, 29 differences between them of over 0.2 eV (0.87 on average) were 58% off, and 86% had the right sign. So rev-vdW-DF2 missed our pass mark (0.2 eV and 25%, with differences under 50% off and 85% right in sign). RPBE met it. Trends between faces are barely tested. No measured case had a halogen, a precursor or a large ligand, or was on Mo or a silicide.", "A random 162 steps were searched again on PET-MAD alone, about three times as hard and from another seed. In rev-vdW-DF2 its top was over 0.1 eV lower (about 14% of a typical barrier) in 24, and that much higher in 11. Only 10 of the lower ones were converged saddles that lead to the products, and those were at most 0.5 eV lower.", "As a test of the program alone, VASP made r²SCAN+rVV10 single points on the same structures for 1099 steps of smaller fragments without spin. Its barriers differed from our DFT code's by a mean 0.004 eV (0.6% of their mean size), and by at most 0.03."], "outcome": "The top is a saddle that was converged on DFT's forces, with a negative curvature along its mode. DFT relaxations from its two sides gave the structures before and after it. Those could stop at 0.05 eV/Å, so either may be a shelf and no true minimum. It's the highest point of a path of several stages, not all of which DFT followed. The reactants are still whole on both sides of this saddle, so it only changes how they're bound. A further search went on from there towards the products, and its top lies 1.22 eV lower in rev-vdW-DF2, though that is no converged saddle.", "top_above_the_reactants_eV": {"rev-vdW-DF2": 0.27, "r²SCAN+rVV10": 0.33, "optB88-vdW": 0.33, "RPBE": 0.33, "range": "0.06 eV, 19% of their mean size (0.06 eV without RPBE)"}, "top_above_the_free_molecule_eV": {"rev-vdW-DF2": -0.22, "r²SCAN+rVV10": -0.19, "optB88-vdW": -0.22, "RPBE": 0.45, "range": "0.67 eV, 248% of their mean size (0.03 eV without RPBE)", "signs": "differ, but only by RPBE's"}, "reaction_energy_eV": {"rev-vdW-DF2": -1.17, "r²SCAN+rVV10": -1.32, "optB88-vdW": -1.16, "RPBE": -1.19, "range": "0.16 eV, 13% of their mean size (0.16 eV without RPBE)", "signs": "agree"}, "rates": {"about": "By transition-state theory, at kT/h over the highest in free energy of the top and the two sides, with no tunnelling, diffusion or count of equivalent paths. Where two fragments meet, a constant is per site, and is to be multiplied by both coverages. The adsorbate's atoms vibrate harmonically on a rigid slab, with imaginary modes and those under 50 cm⁻¹ raised to that, which understates the entropy of what is loosely bound.", "°C": [200, 300, 400], "forward": {"rev-vdW-DF2_zero_point_change_to_the_top_eV": -0.07, "rev-vdW-DF2_prefactor_over_the_top_at_300_°C_per_s": "1.1e+12", "log10_rate_constant_per_s": {"rev-vdW-DF2": [9.9, 10.3, 10.5], "r²SCAN+rVV10": [9.2, 9.7, 10.1], "optB88-vdW": [9.3, 9.8, 10.1], "RPBE": [9.2, 9.7, 10.1], "range": [0.7, 0.6, 0.4], "range_without_RPBE": [0.7, 0.6, 0.4]}}, "backward": {"rev-vdW-DF2_zero_point_change_to_the_top_eV": -0.05, "rev-vdW-DF2_prefactor_over_the_top_at_300_°C_per_s": "6.4e+12", "log10_rate_constant_per_s": {"rev-vdW-DF2": [-2.0, 0.6, 2.5], "r²SCAN+rVV10": [-4.2, -1.2, 0.9], "optB88-vdW": [-2.6, 0.2, 2.1], "RPBE": [-2.9, -0.1, 1.8], "range": [2.2, 1.8, 1.6], "range_without_RPBE": [2.2, 1.8, 1.6]}}, "from_the_gas": {"about": "Of an ideal gas that is trapped at every collision, and then either leaves or takes this step, on 15 sites a nm².", "collisions_per_site_and_s_at_10_Pa": [6400.0, 5800.0, 5400.0], "log10_chance_per_collision": {"rev-vdW-DF2": [-1.0, -1.3, -1.5], "r²SCAN+rVV10": [-1.3, -1.6, -1.7], "optB88-vdW": [-1.1, -1.4, -1.6], "RPBE": [-8.2, -7.3, -6.6], "range": [7.2, 6.0, 5.1], "range_without_RPBE": [0.3, 0.3, 0.2]}}}, "in_rev-vdW-DF2": {"apart": {"SiH3I*": "no bond to the slab", "H*": "H to 1 Si", "SiH2I*": "Si to 1 Si"}, "along_the_path": {"before": {"eV_against_the_top_on_the_structures_mesh": -0.24, "parting_Si1–H2_Å": 1.49, "bonded": "no bond to the slab"}, "top": {"eV_against_the_top_on_the_structures_mesh": 0.0, "parting_Si1–H2_Å": 1.57, "bonded": "I to 1 Si"}, "after": {"eV_against_the_top_on_the_structures_mesh": -0.77, "parting_Si1–H2_Å": 1.85, "bonded": "Si to 2 Si; H to 1 Si; I to 1 Si"}}, "at_the_top": {"bonds_to_the_slab_Å": {"I5–Si(s)": [2.83]}, "own_bonds_Å": {"Si1–H2": 1.57, "Si1–H3": 1.5, "Si1–H4": 1.5, "Si1–I5": 2.6}, "bader_charge_e": -0.1, "bader_charges_e": {"Si1": 2.11, "H2": -0.57, "H3": -0.63, "H4": -0.64, "I5": -0.37}, "work_function_eV": {"clean": 4.63, "with_it": 4.37}, "largest_move_of_a_slab_atom_Å": 0.38, "wavenumbers_cm-1": "214i 28 40 61 85 198 278 460 539 734 854 938 1463 2101 2128", "structure_Å": "Si1 0.00 0.00 2.50; H2 1.34 -0.23 1.72; H3 -1.03 -1.07 2.32; H4 0.43 -0.04 3.94; I5 -1.26 2.26 2.76; Si(s) -1.35 2.65 -0.04"}}, "notes": ["SiH3I* is taken as it lands from the gas, with no full bond from its Si to the slab. A form with one may be much lower, and may be the one in which it lands on another face.", "In RPBE the reactant lies above the free molecule at this structure, so that method's rates here mean little."], "run_times": ["a search for a fragment's poses with the learned potential PET-MAD (89 atoms): 158 s on 16 vCPUs (AMD EPYC).", "a search for a step's saddles with the learned potential PET-MAD, 2 runs (89 atoms): 1,384 to 1,413 s each on 16 vCPUs (AMD EPYC, Intel Xeon).", "rev-vdW-DF2 search for a saddle and its ends in our DFT code, with the learned potential PET-MAD choosing the steps, 2 runs (89 atoms): 502 to 1,933 s each on 16 vCPUs (AMD EPYC, Intel Xeon).", "rev-vdW-DF2 relaxation of a slab in our DFT code (84 atoms): 26 s on 16 vCPUs (AMD EPYC).", "rev-vdW-DF2 single point on a slab in our DFT code, with a search for lower electronic states, 3 runs (84 to 89 atoms): 15 to 370 s each on 16 vCPUs (AMD EPYC).", "r²SCAN+rVV10 single point on a slab in our DFT code, with a search for lower electronic states, 2 runs (84 to 89 atoms): 90 to 155 s each on 16 vCPUs (AMD EPYC, Intel Xeon).", "optB88-vdW single point on a slab in our DFT code, with a search for lower electronic states, 2 runs (84 to 89 atoms): 30 to 69 s each on 16 vCPUs (AMD EPYC, Intel Xeon).", "RPBE single point on a slab in our DFT code, with a search for lower electronic states, 2 runs (84 to 89 atoms): 39 to 109 s each on 16 vCPUs (Intel Xeon).", "searches for saddles and their ends with a learned potential, and not DFT (89 atoms): 7 s on one shared H100.", "rev-vdW-DF2 force constants of an adsorbate by finite differences in our DFT code (89 atoms): 368 s on 16 vCPUs (AMD EPYC)."]}